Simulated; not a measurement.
{"formula": "La4NiIr2", "space_group": "C2/m", "property": "orbital make-up of the electronic states", "method": {"name": "r²SCAN, with Löwdin's projections of the states", "program": "our DFT code", "known_error": "In our tests on 61 crystals, our DFT code and VASP agreed within 0.05 eV on a centre and 1 point on a share nine times in ten, but another choice of orbitals often changes a share by 10 to 60% of itself, and typically moves a centre by 0.1 eV, or by 0.3 for an early metal's d and 0.7 for a metal's p."}, "notes": ["Our DFT code projects the states on free atoms' orbitals, made orthogonal by Löwdin's method, and our own script averages over energy, so counts and shares are approximate.", "A shell's centre is the mean energy of the middle 80% of its filled states, over all its element's atoms, and its marks are the means around their 10% and 90% points. Its count includes its share of the bonds, so a formally empty shell has one too.", "Energies are from the Fermi level, and states are counted down to −12 eV, or −17 for La 5d. A shell may have gaps between its marks, so its centre is a mean and needn't be a level. Weight in a distant band can pull a mark far out, and the centre too.", "Densities of states are of both spins, and are converged to about 5%, except beside narrow peaks and in dips. Those at the Fermi level are averaged over about 0.1 eV, so beside a steep edge they take in its tail.", "The rest of the states lies in shells that aren't named, such as most elements' outer s, or in no orbital, as between the atoms. Most metals' empty p shells aren't projected on, so their neighbours' counts and shares take in part of that weight.", "The d shell of La is wide enough to take in part of the neighbours' states, so its weight in the filled states and at the Fermi level can be too high.", "The f shell of La is empty in the free atom, so its count is mixed in from other states, and its weight in the filled states and at the Fermi level depends much on the projection.", "These states are calculated without spin–orbit coupling, which would split Ir 5d."], "structure": {"cell": {"a": 13.97, "b": 4.429, "c": 7.543, "beta": 122.38}, "sites": [["La", "4i", 0.1459, 0, 0.5007], ["La", "4i", 0.3833, 0, 0.0716], ["Ni", "2a", 0, 0, 0], ["Ir", "4i", 0.2212, 0, 0.2199]], "relaxed_in": "r²SCAN", "starting_structure": "a calculated one from the Alexandria database"}, "values": {"filled_shells": {"La 5d": {"electrons_per_atom": 2.1, "centre_eV": -2.21, "lower_mark_eV": -3.7, "upper_mark_eV": -0.3}, "La 4f": {"electrons_per_atom": 0.2, "centre_eV": -2.22, "lower_mark_eV": -3.3, "upper_mark_eV": -0.4}, "Ni 3d": {"electrons_per_atom": 8.9, "centre_eV": -1.7, "lower_mark_eV": -2.9, "upper_mark_eV": -1.1}, "Ir 5d": {"electrons_per_atom": 8.0, "centre_eV": -2.86, "lower_mark_eV": -3.5, "upper_mark_eV": -1.9}}, "states_at_the_fermi_level_per_eV_per_atom": 0.81, "mean_states_per_eV_per_atom_in_ranges_from_the_fermi_level": {"−1.5 to 0 eV": 0.92, "−0.3 to 0 eV": 0.66, "0 to 0.3 eV": 0.91, "0 to 1.5 eV": 1.12}, "shares_at_the_fermi_level_percent": {"La 5d": 61, "Ir 5d": 7, "La 4f": 6, "Ni 3d": 6, "the rest": 21}, "states_at_the_fermi_level_per_eV_per_atom_of_its_element": {"La 5d": 0.87, "La 4f": 0.079, "Ni 3d": 0.32, "Ir 5d": 0.19}}, "ground_state": {"method": "r²SCAN", "program": "our DFT code", "energy_above_hull_meV_per_atom": 31, "magnetic_order": "none"}, "notes_on_the_results": {"notes": ["Within 1.5 eV of the Fermi level the density of states, per eV and atom and averaged over about 0.1 eV, is highest (2.24) at −1.25 eV. It stays above half of that from −1.43 to −1.12 eV. Within 1.5 eV of the Fermi level it is lowest (0.41) at −0.60 eV."]}, "run_times": {"this_property": ["Our DFT code, r²SCAN single point with density of states (7 atoms, 9×9×9 k-mesh, 17×17×17 k-mesh for the density of states): 86 s on 16 vCPUs (AMD EPYC)."]}}